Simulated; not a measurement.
{"series": "Ions by the loss of O from RuOFₙ, in the gas", "what_changes": "the number of F ligands, n", "about": "These values are gathered from the members' own records, and the series may have further members that aren't given here. A pair of members is compared in the methods that have both. The methods disagree on it if two put it in opposite orders, each by more than any stated margin, and it's otherwise too close to tell if one is within that margin. Signs are counted likewise. A percentage is null where the mean size is within the margin. Agreement between methods doesn't show that they're right.", "quantities": [{"quantity": "the threshold at 0 K of dissociative attachment, with the electron on what is lost, in eV", "methods_and_checks": ["A threshold is the least energy that an electron has to bring for the parts at rest, with no barrier or resonance calculated, and a negative one means that the step gives out energy. Single points in PySCF, in a triple-zeta basis with diffuse functions (quadruple zeta for CCSD(T)), on ωB97X-D3(BJ) structures, with a shared spin–orbit shift and, unless the value is vertical, zero-point energy. A member may never have been made. Each ion has the lowest form that any start reached. Other isomers weren't searched for, and may lie lower. Thresholds of attachment aren't checked against measurements."], "members": [{"member": "e⁻ + RuO → Ru + O⁻", "note": "One determinant may give only part of the spin–orbit lowering of the free Ru, so thresholds that produce it may be too high.", "ωB97M-V": 3.19, "PBE0-D3(BJ)": 3.3, "r²SCAN-D4": 3.75, "B2GP-PLYP-D3(BJ)": 3.58, "CCSD(T)": 3.45}, {"member": "e⁻ + RuOF → RuF + O⁻", "note": "The methods disagree on the spin of RuOF: the quartet is lower in r²SCAN-D4, by up to 0.03 eV. The relaxed RuOF is taken as the doublet in every method. ωB97M-V is 0.59 eV from CCSD(T) for this value, so the main value is unsure. Its own record has more doubts.", "ωB97M-V": 3.43, "PBE0-D3(BJ)": 3.52, "r²SCAN-D4": 3.87, "B2GP-PLYP-D3(BJ)": 3.98, "CCSD(T)": 4.02}, {"member": "e⁻ + RuOF2 → RuF2 + O⁻", "note": "ωB97M-V is 0.36 eV from CCSD(T) for this value, so the main value is unsure. CCSD(T) is unsure, since its triples move it by 0.93 eV for this value.", "ωB97M-V": 2.52, "PBE0-D3(BJ)": 2.55, "r²SCAN-D4": 2.97, "B2GP-PLYP-D3(BJ)": 3.06, "CCSD(T)": 2.88}, {"member": "e⁻ + RuOF3 → RuF3 + O⁻", "note": "ωB97M-V is 0.39 eV from CCSD(T) for this value, so the main value is unsure. CCSD(T) is unsure, since its triples move it by 0.80 eV for this value.", "ωB97M-V": 2.26, "PBE0-D3(BJ)": 2.45, "r²SCAN-D4": 2.97, "B2GP-PLYP-D3(BJ)": 2.89, "CCSD(T)": 2.65}, {"member": "e⁻ + RuOF4 → RuF4 + O⁻", "note": "ωB97M-V is 0.40 eV from CCSD(T) for this value, so the main value is unsure. CCSD(T) is unsure, since its triples move it by 0.92 eV for this value.", "ωB97M-V": 1.74, "PBE0-D3(BJ)": 1.82, "r²SCAN-D4": 2.3, "B2GP-PLYP-D3(BJ)": 2.57, "CCSD(T)": 2.14}], "agreement": {"margin": 0.05, "all methods": {"on_each_member's_sign": {"agree": 5, "disagree": 0}, "on_each_pair's_order": {"agree": 9, "disagree": 0, "too_close_to_tell": 1}}, "PBE0-D3(BJ) against ωB97M-V": {"on_each_member's_sign": {"agree": 5, "disagree": 0}, "on_each_pair's_order": {"agree": 10, "disagree": 0}, "mean_difference": 0.1, "mean_absolute_difference_as_percent_of_the_mean_size": 3.8, "mean_absolute_difference_in_changes_between_members_as_percent_of_their_mean_size": 8.1}, "r²SCAN-D4 against ωB97M-V": {"on_each_member's_sign": {"agree": 5, "disagree": 0}, "on_each_pair's_order": {"agree": 9, "disagree": 0, "too_close_to_tell": 1}, "mean_difference": 0.544, "mean_absolute_difference_as_percent_of_the_mean_size": 20.7, "mean_absolute_difference_in_changes_between_members_as_percent_of_their_mean_size": 15.1}, "B2GP-PLYP-D3(BJ) against ωB97M-V": {"on_each_member's_sign": {"agree": 5, "disagree": 0}, "on_each_pair's_order": {"agree": 10, "disagree": 0}, "mean_difference": 0.588, "mean_absolute_difference_as_percent_of_the_mean_size": 22.4, "mean_absolute_difference_in_changes_between_members_as_percent_of_their_mean_size": 22.5}, "CCSD(T) against ωB97M-V": {"on_each_member's_sign": {"agree": 5, "disagree": 0}, "on_each_pair's_order": {"agree": 10, "disagree": 0}, "mean_difference": 0.4, "mean_absolute_difference_as_percent_of_the_mean_size": 15.2, "mean_absolute_difference_in_changes_between_members_as_percent_of_their_mean_size": 16.2}}}, {"quantity": "the threshold at 0 K of dissociative ionisation, in eV", "methods_and_checks": ["A threshold is the least energy that an electron has to bring for the parts at rest, with no barrier or resonance calculated, and a negative one means that the step gives out energy. Single points in PySCF, in a triple-zeta basis with diffuse functions (quadruple zeta for CCSD(T)), on ωB97X-D3(BJ) structures, with a shared spin–orbit shift and, unless the value is vertical, zero-point energy. A member may never have been made. Each ion has the lowest form that any start reached. Other isomers weren't searched for, and may lie lower. The check that follows covers only the members that are marked as within it. On 16 measured thresholds of dissociative ionisation (of halomethanes, three hydrides and three carbonyls), ωB97M-V is off by a mean of 0.25 eV (2.1%), which passes the limit of 3% that was set beforehand, as do its trends."], "members": [{"member": "e⁻ + RuO → Ru⁺ + O + 2 e⁻", "note": "ωB97M-V is 0.51 eV from CCSD(T) for this value, so the main value is unsure. CCSD(T) is unsure, since its triples move it by 0.78 eV for this value. Its own record has more doubts.", "ωB97M-V": 11.54, "PBE0-D3(BJ)": 11.98, "r²SCAN-D4": 12.75, "B2GP-PLYP-D3(BJ)": 12.1, "CCSD(T)": 12.05}, {"member": "e⁻ + RuOF → RuF⁺ + O + 2 e⁻", "note": "The methods disagree on the spin of RuOF: the quartet is lower in r²SCAN-D4, by up to 0.03 eV. The relaxed RuOF is taken as the doublet in every method. CCSD(T) is unsure, since its triples move it by 0.99 eV for this value. Its own record has more doubts.", "ωB97M-V": 13.21, "PBE0-D3(BJ)": 13.1, "r²SCAN-D4": 13.52, "B2GP-PLYP-D3(BJ)": 13.56, "CCSD(T)": 13.55}, {"member": "e⁻ + RuOF2 → RuF2⁺ + O + 2 e⁻", "note": "ωB97M-V is 0.48 eV from CCSD(T) for this value, so the main value is unsure. CCSD(T) is unsure, since its triples move it by 0.90 eV for this value.", "ωB97M-V": 14.28, "PBE0-D3(BJ)": 14.23, "r²SCAN-D4": 14.68, "B2GP-PLYP-D3(BJ)": 14.84, "CCSD(T)": 14.76}, {"member": "e⁻ + RuOF3 → RuF3⁺ + O + 2 e⁻", "note": "The methods disagree on the spin of RuF3⁺: the quintet is lower in PBE0-D3(BJ) and r²SCAN-D4, by up to 0.10 eV. The relaxed RuF3⁺ is taken as the triplet in every method.", "ωB97M-V": 14.44, "PBE0-D3(BJ)": 14.43, "r²SCAN-D4": 14.79, "B2GP-PLYP-D3(BJ)": 14.85, "CCSD(T)": 14.74}, {"member": "e⁻ + RuOF4 → RuF4⁺ + O + 2 e⁻", "note": "The methods disagree on the spin of RuF4⁺: the quartet is lower in r²SCAN-D4, by up to 0.04 eV. The relaxed RuF4⁺ is taken as the doublet in every method. ωB97M-V is 0.51 eV from CCSD(T) for this value, so the main value is unsure.", "ωB97M-V": 14.79, "PBE0-D3(BJ)": 14.8, "r²SCAN-D4": 15.19, "B2GP-PLYP-D3(BJ)": 15.47, "CCSD(T)": 15.3}], "agreement": {"margin": 0.05, "all methods": {"on_each_member's_sign": {"agree": 5, "disagree": 0}, "on_each_pair's_order": {"agree": 9, "disagree": 0, "too_close_to_tell": 1}}, "PBE0-D3(BJ) against ωB97M-V": {"on_each_member's_sign": {"agree": 5, "disagree": 0}, "on_each_pair's_order": {"agree": 10, "disagree": 0}, "mean_difference": 0.056, "mean_absolute_difference_as_percent_of_the_mean_size": 0.9, "mean_absolute_difference_in_changes_between_members_as_percent_of_their_mean_size": 15.0}, "r²SCAN-D4 against ωB97M-V": {"on_each_member's_sign": {"agree": 5, "disagree": 0}, "on_each_pair's_order": {"agree": 10, "disagree": 0}, "mean_difference": 0.534, "mean_absolute_difference_as_percent_of_the_mean_size": 3.9, "mean_absolute_difference_in_changes_between_members_as_percent_of_their_mean_size": 23.9}, "B2GP-PLYP-D3(BJ) against ωB97M-V": {"on_each_member's_sign": {"agree": 5, "disagree": 0}, "on_each_pair's_order": {"agree": 9, "disagree": 0, "too_close_to_tell": 1}, "mean_difference": 0.512, "mean_absolute_difference_as_percent_of_the_mean_size": 3.8, "mean_absolute_difference_in_changes_between_members_as_percent_of_their_mean_size": 10.5}, "CCSD(T) against ωB97M-V": {"on_each_member's_sign": {"agree": 5, "disagree": 0}, "on_each_pair's_order": {"agree": 9, "disagree": 0, "too_close_to_tell": 1}, "mean_difference": 0.428, "mean_absolute_difference_as_percent_of_the_mean_size": 3.1, "mean_absolute_difference_in_changes_between_members_as_percent_of_their_mean_size": 7.6}}}, {"quantity": "the threshold at 0 K of dissociative attachment, with the electron on what remains, in eV", "methods_and_checks": ["A threshold is the least energy that an electron has to bring for the parts at rest, with no barrier or resonance calculated, and a negative one means that the step gives out energy. Single points in PySCF, in a triple-zeta basis with diffuse functions (quadruple zeta for CCSD(T)), on ωB97X-D3(BJ) structures, with a shared spin–orbit shift and, unless the value is vertical, zero-point energy. A member may never have been made. Each ion has the lowest form that any start reached. Other isomers weren't searched for, and may lie lower. Thresholds of attachment aren't checked against measurements."], "members": [{"member": "e⁻ + RuO → Ru⁻ + O", "note": "One determinant may give only part of the spin–orbit lowering of the free Ru⁻, so thresholds that produce it may be too high.", "ωB97M-V": 3.71, "PBE0-D3(BJ)": 3.89, "r²SCAN-D4": 4.4, "B2GP-PLYP-D3(BJ)": 4.09, "CCSD(T)": 3.81}, {"member": "e⁻ + RuOF → RuF⁻ + O", "note": "The methods disagree on the spin of RuOF: the quartet is lower in r²SCAN-D4, by up to 0.03 eV. The relaxed RuOF is taken as the doublet in every method. CCSD(T) is unsure, since its triples move it by 0.86 eV for this value. Its own record has more doubts.", "ωB97M-V": 3.77, "PBE0-D3(BJ)": 3.64, "r²SCAN-D4": 3.91, "B2GP-PLYP-D3(BJ)": 4.03, "CCSD(T)": 3.85}, {"member": "e⁻ + RuOF2 → RuF2⁻ + O", "note": "CCSD(T) is unsure, since its triples move it by 0.96 eV for this value.", "ωB97M-V": 1.98, "PBE0-D3(BJ)": 2.09, "r²SCAN-D4": 2.58, "B2GP-PLYP-D3(BJ)": 2.44, "CCSD(T)": 2.26}, {"member": "e⁻ + RuOF3 → RuF3⁻ + O", "note": "CCSD(T) is unsure, since its triples move it by 1.16 eV for this value.", "ωB97M-V": 0.74, "PBE0-D3(BJ)": 1.03, "r²SCAN-D4": 1.79, "B2GP-PLYP-D3(BJ)": 1.25, "CCSD(T)": 0.93}, {"member": "e⁻ + RuOF4 → RuF4⁻ + O", "note": "ωB97M-V is 0.40 eV from CCSD(T) for this value, so the main value is unsure. CCSD(T) is unsure, since its triples move it by 1.31 eV for this value.", "ωB97M-V": -1.37, "PBE0-D3(BJ)": -1.07, "r²SCAN-D4": -0.23, "B2GP-PLYP-D3(BJ)": -0.49, "CCSD(T)": -0.97}], "agreement": {"margin": 0.05, "all methods": {"on_each_member's_sign": {"agree": 5, "disagree": 0}, "on_each_pair's_order": {"agree": 9, "disagree": 1}}, "PBE0-D3(BJ) against ωB97M-V": {"on_each_member's_sign": {"agree": 5, "disagree": 0}, "on_each_pair's_order": {"agree": 9, "disagree": 1}, "mean_difference": 0.15, "mean_absolute_difference_as_percent_of_the_mean_size": 8.7, "mean_absolute_difference_in_changes_between_members_as_percent_of_their_mean_size": 7.8}, "r²SCAN-D4 against ωB97M-V": {"on_each_member's_sign": {"agree": 5, "disagree": 0}, "on_each_pair's_order": {"agree": 9, "disagree": 1}, "mean_difference": 0.724, "mean_absolute_difference_as_percent_of_the_mean_size": 31.3, "mean_absolute_difference_in_changes_between_members_as_percent_of_their_mean_size": 18.5}, "B2GP-PLYP-D3(BJ) against ωB97M-V": {"on_each_member's_sign": {"agree": 5, "disagree": 0}, "on_each_pair's_order": {"agree": 9, "disagree": 1}, "mean_difference": 0.498, "mean_absolute_difference_as_percent_of_the_mean_size": 21.5, "mean_absolute_difference_in_changes_between_members_as_percent_of_their_mean_size": 10.3}, "CCSD(T) against ωB97M-V": {"on_each_member's_sign": {"agree": 5, "disagree": 0}, "on_each_pair's_order": {"agree": 9, "disagree": 0, "too_close_to_tell": 1}, "mean_difference": 0.21, "mean_absolute_difference_as_percent_of_the_mean_size": 9.1, "mean_absolute_difference_in_changes_between_members_as_percent_of_their_mean_size": 6.2}}}]}